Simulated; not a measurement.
{"formula": "MgAu4Al2", "space_group": "P6_3/mmc", "property": "Mössbauer parameters", "of": {"nucleus": "197Au"}, "method": {"name": "r²SCAN", "program": "dft", "known_error": "Those of linear gold(I) were 11 to 38% too small, and those of square-planar gold(III) up to 1.9 mm/s off, most of all where the measured one is near zero."}, "notes": ["Spin–orbit coupling is left out, which can move the gradients at and beside Au. In our tests it moved some heavy elements' by next to nothing, and Bi's in Bi₂Se₃ by over half.", "The line was fitted to shifts from −1.47 to +2.45 mm/s, so one outside that range may be further off."], "caution": "Some of these results are doubtful; see the notes after them.", "structure": {"cell": {"a": 4.516, "c": 13.409}, "sites": [["Mg", "2b", 0, 0, 0.25], ["Au", "2a", 0, 0, 0], ["Au", "2c", "1/3", "2/3", 0.25], ["Au", "4f", "1/3", "2/3", 0.6374], ["Al", "4f", "1/3", "2/3", 0.0591]], "relaxed_in": "r²SCAN", "starting_structure": "a calculated one from the Alexandria database"}, "values": {"sites": {"Au1": {"isomer_shift_mm_per_s": null, "quadrupole_splitting_mm_per_s": 0.98, "Vzz_1e21_V_per_m2": 9.25, "asymmetry": 0, "Vzz_axis": "along c"}, "Au2": {"isomer_shift_mm_per_s": null, "quadrupole_splitting_mm_per_s": -1.46, "Vzz_1e21_V_per_m2": -13.7, "asymmetry": 0, "Vzz_axis": "along c (towards a neighbouring Al)"}, "Au3": {"isomer_shift_mm_per_s": null, "quadrupole_splitting_mm_per_s": -0.45, "Vzz_1e21_V_per_m2": -4.23, "asymmetry": 0, "Vzz_axis": "along c (towards a neighbouring Al)"}}}, "ground_state": {"method": "r²SCAN", "program": "dft", "energy_above_hull_meV_per_atom": 42, "magnetic_order": "none"}, "notes_on_the_results": {"notes": ["The parameters are for atoms at rest. Velocities are for the γ ray of 77.3 keV. The splitting has the sign of eQVzz, for the ground level's tabulated quadrupole moment Q of +547 mb (Stone, IAEA, INDC(NDS)-0833, 2021). A site's number counts its element's sites in the structure's order.", "At Au1 the isomer shift comes out as +3.41 mm/s.", "At Au2 the isomer shift comes out as +4.28 mm/s.", "At Au3 the isomer shift comes out as +1.78 mm/s.", "At Au3, a coarser mesh of k-points changes the quadrupole splitting by 0.03 mm/s.", "By Löwdin's projections in the DFT code, Au1's d orbitals hold 9.65 electrons, and dxy + dx²−y² − (dxz + dyz)/2 − dz² is −0.11, with z along the axis of Vzz; Au2's d orbitals hold 9.73 electrons, and dxy + dx²−y² − (dxz + dyz)/2 − dz² is +0.07, with z along the axis of Vzz; Au3's d orbitals hold 9.71 electrons, and dxy + dx²−y² − (dxz + dyz)/2 − dz² is +0.04, with z along the axis of Vzz. These counts move charge from anions to cations, so they compare only between sites with like neighbours, and to about 0.03 electron. A positive imbalance makes Vzz more positive, but uneven p orbitals, which aren't counted, often outweigh it.", "The isomer shift is against a source in Pt, from the density at the nucleus by a straight line that is fitted to the measured shifts of 12 sites. It misses those by nearly a fifth of their range, so the shift isn't given as a value."]}, "run_times": {"this_property": ["r²SCAN single point with electric field gradients (14 atoms, 980 k-points): 98 s on 4 vCPUs (Intel Xeon).", "r²SCAN single point with electric field gradients on a coarser k-mesh as a check (14 atoms, 484 k-points): 19 s on 4 vCPUs (Intel Xeon).", "r²SCAN single point (14 atoms, 484 k-points): 30 s on 4 vCPUs (AMD EPYC).", "Together these used 9.8 vCPU-minutes."]}}